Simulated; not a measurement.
{"formula": "ScZr5Au6", "space_group": "Cm", "property": "relaxed structure and formation energy", "method": {"name": "r²SCAN", "program": "our DFT code", "known_error": "On alloys and other crystals with few anions or none in our tests, it missed measured formation enthalpies by 0.05 eV per atom and volumes by 1.5% on average. Its competing phases and elements may have used any of our builds. Put on one zero, their energies agreed within 0.13 meV per atom in nine of ten, but about one magnetic run in fifty ended in another state."}, "notes": ["A learned potential took the relaxation's first steps, and DFT finished it. No distortion of lower symmetry was looked for, except any that an order of spins or orbitals brings, so the crystal may be unstable against one.", "The values with spin–orbit coupling rest on a further run, with no atom moved and the spins started along c. All the others leave it out. In our tests on six compounds, our DFT code and VASP differed by 0.01 eV per atom on average in the coupling's effect on the formation energy.", "The hull is built from a list of measured and predicted phases of these elements, in the same method. Most of those were relaxed by a learned potential and then loosely by DFT, which in a few left the potential's cell as it was.", "In our tests the cohesive energies of 22 transition metals missed by 0.4 eV per atom on average, and a compound carries its elements' errors in proportion.", "The states at the Fermi level are averaged over about 0.1 eV.", "A label such as Zr1 counts that element's sites, in the structure's order.", "The formation energy is relative to hcp Sc (ferromagnetic in r²SCAN, unlike the real metal; the moments lower that metal by about 40 meV per Sc atom), ω-Zr (lower in r²SCAN than its usual form) and fcc Au.", "Our list of phases has no other structure of this formula, so none was compared.", "r²SCAN can give a metal moments that are too large, or that the real one lacks, and can choose the wrong order."], "values": {"formation_energy_eV_per_atom": -0.602, "energy_above_hull_meV_per_atom": 41, "cohesive_energy_eV_per_atom": 5.02, "band_gap_eV": 0.0, "states_at_fermi_level_per_eV_per_atom": 0.58, "unenhanced_sommerfeld_coefficient_mJ_per_K2_per_mol_of_atoms": 1.37, "density_g_per_cm3": 11.79, "volume_Å3_per_atom": 19.76, "magnetic_order": "ferromagnetic", "kind_of_order_is_decided_in_this_method": true, "net_moment_μB_per_formula_unit": 1.22, "formation_energy_with_spin_orbit_eV_per_atom": -0.642, "band_gap_with_spin_orbit_eV": 0.0, "states_at_fermi_level_with_spin_orbit_per_eV_per_atom": 0.6, "dimensions_of_bonding": 3, "is_polar": true, "nearest_neighbours_Å": {"Sc–Au": 2.79, "Zr–Au": 2.83}, "neighbours": {"Sc": "8 Au (2 at 2.79, 4 at 2.80 and 2 at 2.89 Å) and 4 Zr (1 at 3.25, 1 at 3.39 and 2 at 3.54 Å)", "Zr1 and Zr5": "8 Au at 2.83 to 2.98 Å, 4 Zr (1 at 3.14 to 3.16 and 3 at 3.55 to 3.66 Å) and 1 Sc at 3.25 to 3.39 Å", "Zr2": "8 Au at 2.87 to 3.24 Å and 6 Zr at 3.04 to 3.66 Å", "Zr3": "8 Au (4 at 3.03, 2 at 3.06 and 2 at 3.41 Å), 4 Zr at 3.04 to 3.34 Å and 2 Sc at 3.54 Å", "Zr4": "8 Au at 2.92 to 3.36 Å and 6 Zr (3 at 3.09 to 3.14 and 3 at 3.55 to 3.58 Å)", "Au1 and Au2": "1 Sc at 2.79 to 2.80 Å, 7 Zr at 2.83 to 3.36 Å and 3 Au at 3.00 to 3.15 Å", "Au3": "2 Sc at 2.80 and 2.89 Å, 6 Zr (5 at 2.87 to 3.03 and 1 at 3.41 Å) and 3 Au (1 at 2.90, 1 at 3.07 and 1 at 3.09 Å)"}, "lowest_mixture_of_other_formulas": [{"formula": "ZrAu", "space_group": "P4/nmm", "share_of_atoms": 0.833, "formation_energy_eV_per_atom": -0.599, "structure_is_by_analogy": true}, {"formula": "ScAu", "space_group": "Cmcm", "share_of_atoms": 0.167, "formation_energy_eV_per_atom": -0.86, "structure_is_by_analogy": true}], "energy_above_that_mixture_meV_per_atom": 41}, "structure": {"cell": {"a": 14.322, "b": 7.071, "c": 4.895, "beta": 106.97}, "sites": [["Sc", "2a", 0, 0, 0], ["Zr", "2a", 0.1826, 0, 0.5792], ["Zr", "2a", 0.3549, 0, 0.2965], ["Zr", "2a", 0.5042, 0, 0.9644], ["Zr", "2a", 0.6435, 0, 0.5806], ["Zr", "2a", 0.8096, 0, 0.28], ["Au", "4b", 0.1688, 0.2153, 0.057], ["Au", "4b", 0.3329, 0.2772, 0.801], ["Au", "4b", 0.495, 0.2946, 0.5069]], "relaxed_in": "r²SCAN", "before_relaxation": {"source": "a calculated one from the Alexandria database", "space_group": "C2/m", "cell": {"a": 14.443, "b": 7.286, "c": 4.795, "beta": 107.51}, "sites": [["Sc", "2a", 0, 0, 0], ["Zr", "2b", 0, 0.5, 0], ["Zr", "4i", 0.1881, 0, 0.6589], ["Zr", "4i", 0.3569, 0, 0.3589], ["Au", "4h", 0, 0.2066, 0.5], ["Au", "8j", 0.1665, 0.2229, 0.1347]]}}, "notes_on_the_results": {"notes": ["The crystal's relaxation began in space group C2/m with 12 atoms in the primitive cell, and didn't keep that symmetry.", "The ScAu in the mixture lies 5 meV per atom below a measured form, which is in space group Pm-3m (COD 1510291)."]}, "run_times": {"relaxation_and_ground_state": ["The learned potential PET-MAD, first guess at the structure, which DFT may not use (12 atoms): 14 s on 4 vCPUs (AMD EPYC).", "Our DFT code, r²SCAN single point, 2 runs (12 atoms): 19 s (135 k-points, light settings) and 37 s (48 k-points, spin-polarised) on 4 vCPUs (Intel Xeon).", "Our DFT code, r²SCAN single point, 34 runs (spin-polarised): from 8 s (12 atoms, 135 k-points, light settings) to 4.4 min (24 atoms, 120 k-points, light settings) on 16 vCPUs, summing to 41 min.", "Our DFT code, r²SCAN relaxation, 6 runs (spin-polarised): from 30 s (12 atoms, 192 k-points, 6 steps) to 5.9 min (12 atoms, 192 k-points, 9 steps) on 16 vCPUs, summing to 16 min.", "Our DFT code, r²SCAN single point with band energies (12 atoms, 480 k-points, bands at 273 k-points, spin-polarised): 2.3 min on 16 vCPUs (Intel Xeon).", "Our DFT code, r²SCAN single point with density of states (12 atoms, 75 k-points, 600-point k-mesh for the density of states, spin-polarised): 66 s on 16 vCPUs (Intel Xeon).", "Our DFT code, r²SCAN+SOC single point with density of states (12 atoms, 75 k-points, 600-point k-mesh for the density of states): 1.9 min on 16 vCPUs (AMD EPYC).", "Together these used 17 vCPU-hours."]}}